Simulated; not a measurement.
{"formula": "CrI2", "space_group": "Cmc2_1", "property": "effective masses", "method": {"name": "r²SCAN+U+rVV10 without spin–orbit coupling or phonons, as the bare bands' conductivity masses, averaged over each edge's carriers at 300 K", "program": "The DFT code and BoltzTraP2 26.3.1", "known_error": "We have no test on magnets, whose masses depend strongly on the functional and the U."}, "notes": ["The layers lie in the ab plane.", "A carrier's mass is the harmonic mean over directions.", "The distance to the next band is the least at one k-point, among the states within 0.1 eV of the edge.", "Spin–orbit coupling on its heavy atoms can change the masses markedly.", "The moments are held in their order, which a real crystal may have lost at 300 K. Another order, even of nearly the same energy, can halve or double a heavy mass.", "These masses can depend strongly on the U, and with the same U two codes differed by a quarter in one of our tests. Real carriers in such a crystal may hop as small polarons, which are left out.", "The remaining notes are on the crystal's structure and ground state.", "In our tests on five chlorides and bromides, the gap in r²SCAN with a U was up to 1.5 eV too narrow.", "r²SCAN+U+rVV10 can choose the wrong magnetic order, or give one to a crystal that really has none."], "caution": "Some of these results are doubtful; see the notes after them.", "structure": {"cell": {"a": 3.945, "b": 7.559, "c": 13.557}, "sites": [["Cr", "4a", 0, 0.1632, 0], ["I", "4a", 0, 0.2065, 0.378], ["I", "4a", 0, 0.4679, 0.6219]], "relaxed_in": "r²SCAN+U+rVV10 (U = 1 eV on Cr)", "starting_structure": "a calculated one from the Materials Project"}, "values": {"electron_mass_mₑ": 1.9, "electron_masses_by_direction_mₑ": {"along a": 0.69, "along c": 9.3, "along b": 24}, "electron_mass_within_layers_mₑ": 1.4, "electron_density_of_states_mass_mₑ": 5.9, "effective_density_of_conduction_states_at_300_K_per_cm3": 3.6e+20, "distance_to_the_next_conduction_band_of_its_spin_eV": 0.0, "hole_mass_mₑ": 2.5, "hole_masses_by_direction_mₑ": {"along b": 1.2, "along c": 4.6, "along a": 5.7}, "hole_mass_within_layers_mₑ": 2.0, "hole_density_of_states_mass_mₑ": 2.8, "effective_density_of_valence_states_at_300_K_per_cm3": 1.2e+20, "distance_to_the_next_valence_band_of_its_spin_eV": 0.0}, "ground_state": {"method": "r²SCAN+U+rVV10", "program": "dft", "energy_above_hull_meV_per_atom": 0, "magnetic_order": "antiferromagnetic"}, "notes_on_the_results": {"notes": ["The gap of these bands, 1.19 eV, is well under HSE06's, 2.48, but HSE06 can overstate the gaps of such compounds, so either may be the nearer.", "The magnetic cell is twice as large as the crystal's primitive cell. That folds the bands, so the next band can be the same one, brought from another wavevector.", "The remaining notes are on the crystal's structure and ground state.", "The crystal's relaxation moved far from the starting structure.", "The lowest calculated mixture of competing phases rests on the fitted energy of Cr, with which that metal's compounds are usually off by 0.1 eV for each of its atoms, and seldom by over 0.3. Alloys and other metal-rich compounds of Cr are left out in r²SCAN+U+rVV10, and one of them might lower the mixture."]}, "run_times": {"this_property": ["r²SCAN+U+rVV10 single point with band energies, 6 runs (12 atoms, 120 k-points, spin-polarised): from 14 s (bands at 1 k-point) to 98 s (bands at 320 k-points) on 16 vCPUs (AMD EPYC), summing to 6.2 min.", "BoltzTraP2, band interpolation and Boltzmann transport (12 atoms, 8 bands, 443 irreducible k-points): 4 s on 4 vCPUs (Intel Xeon).", "Together these used 1.7 vCPU-hours."]}}